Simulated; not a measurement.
{"material": "amorphous Si₅₂Y₂₁Mg₁₇Al₁₀ oxynitride with 20% N", "nominal_atomic_percent": {"Al": 3.96, "Mg": 6.74, "N": 12.07, "O": 48.29, "Si": 20.61, "Y": 8.32}, "how_its_cells_were_made": "The learned potential PET-MAD-S 1.6 cooled 6 melts of about 100 atoms (starting temperature 3900 to 4300 K) at 85 to 94 K/ps, with its pressure corrected to DFT's, to 45% of their starting temperature, and then to 300 K in a few ps. VASP, in r²SCAN+rVV10 without spin, then relaxed each glass's atoms and volume at 0 K. Springs kept the hot anions from pairing. So fast a quench leaves more disorder than a real glass has, and the composition may really crystallise or unmix.", "cell": "Number 4 of 6. One cell's values scatter about the glass's.", "atoms_in_the_cell": {"Al": 4, "Mg": 7, "N": 12, "O": 47, "Si": 20, "Y": 8}, "structure": {"method": "A learned potential's quench, last relaxed in r²SCAN+rVV10 by our DFT code.", "cubic_cell_side_angstrom": 10.577, "positions_angstrom": {"Al": [[2.52, 5.6, 9.74], [9.98, 4.4, 4.98], [1.19, 6.91, 1.83], [5.83, 2.3, 1.94]], "Mg": [[1.99, 4.58, 6.58], [9.54, 8.83, 9.69], [8.39, 4.51, 8.37], [0.34, 1.33, 4.22], [0.47, 6.85, 7.32], [2.13, 10.53, 2.38], [6.09, 5.34, 1.35]], "N": [[2.76, 3.42, 2.42], [9.55, 1.85, 0.01], [8.62, 9.95, 0.63], [2.3, 6.92, 0.47], [6.9, 0.95, 9.57], [1.38, 0.91, 8.87], [5.02, 2.45, 3.69], [5.98, 9.08, 0.51], [7.02, 8.69, 6.02], [6.41, 0.58, 1.89], [3.0, 3.84, 10.12], [3.22, 7.05, 8.75]], "O": [[6.44, 9.16, 3.38], [9.65, 1.28, 2.56], [8.92, 2.49, 8.19], [0.38, 3.31, 3.9], [3.08, 3.9, 4.95], [5.1, 6.23, 7.05], [2.23, 0.33, 6.49], [9.96, 1.15, 5.96], [9.64, 7.78, 3.62], [8.13, 7.44, 10.16], [4.06, 8.77, 6.92], [8.93, 4.91, 10.24], [1.38, 5.57, 2.99], [4.15, 1.32, 8.13], [6.45, 4.1, 8.11], [2.49, 1.28, 3.94], [0.7, 8.35, 5.76], [1.74, 7.91, 3.27], [8.8, 3.54, 5.94], [7.94, 6.19, 1.82], [3.97, 9.79, 2.6], [2.77, 6.45, 6.14], [0.28, 5.35, 6.06], [0.89, 8.46, 8.97], [9.21, 10.51, 8.52], [4.52, 2.09, 0.81], [7.35, 1.29, 6.39], [6.13, 4.37, 5.53], [6.62, 8.29, 8.51], [5.09, 0.15, 5.4], [0.69, 10.04, 3.8], [0.61, 10.24, 0.83], [5.76, 6.38, 10.41], [1.08, 5.24, 8.65], [7.23, 6.8, 4.19], [6.65, 3.5, 0.88], [10.22, 7.0, 1.01], [2.17, 1.43, 0.8], [9.2, 5.14, 3.62], [4.72, 7.69, 4.53], [0.37, 3.88, 1.24], [2.84, 9.58, 10.29], [7.64, 6.08, 7.15], [2.03, 2.89, 7.45], [5.34, 5.07, 3.13], [7.32, 3.07, 3.41], [9.25, 7.97, 7.68]], "Si": [[9.72, 0.52, 1.11], [2.56, 1.39, 7.69], [1.18, 4.01, 2.62], [8.6, 1.22, 9.31], [0.47, 8.48, 4.17], [8.76, 2.06, 6.56], [5.98, 3.84, 4.01], [6.46, 7.76, 10.1], [8.57, 6.57, 3.35], [3.09, 2.84, 0.87], [5.48, 9.69, 2.08], [3.34, 2.68, 3.89], [3.78, 7.2, 7.21], [1.76, 0.22, 10.31], [8.91, 6.32, 0.46], [2.33, 8.06, 9.79], [6.25, 5.17, 6.91], [7.05, 10.5, 0.41], [6.3, 8.07, 4.63], [7.7, 7.78, 7.26]], "Y": [[3.34, 9.68, 4.99], [0.75, 3.19, 9.47], [3.39, 5.99, 4.05], [0.29, 10.02, 7.23], [5.75, 10.27, 7.41], [8.83, 3.32, 1.68], [5.32, 2.74, 9.42], [6.75, 0.78, 4.31]]}}, "density": {"method": "The volume that VASP's r²SCAN+rVV10 gave after the learned potential's quench.", "known_error": "It was 4% from the measured density (root mean square) in 45 oxide glasses and dense films.", "g_per_cm3": 3.47}, "thermal_conductivity": {"method": "Calculated by the harmonic theory of Allen and Feldman, in r²SCAN+rVV10 without spin, by our plane-wave PAW DFT code. That relaxed the cell's atoms again at its volume, to 0.003 eV/Å, and found its force constants by perturbation theory, at 500 eV and Γ. They were interpolated to 4×4×4 wavevectors, with the long-ranged forces of the Born charges. A mode's diffusivity sums its couplings to the others by the heat flux, and we gave that sum's delta function a Gaussian's standard deviation of 1.4 meV, which is four spacings of the lower half of the modes. The modes have Bose–Einstein statistics, and the structure is frozen at every temperature. Anharmonicity, the long free paths of sound waves, any electrons' heat and a film's interfaces are left out.", "known_error": "It usually reads low, and it failed its check on films. For about 55 bulk oxide glasses at room temperature, it gave a median 0.8 of the measured value, and 0.65 to 1.1 for eight in ten. About a quarter of those were measured as diffusivities, which we multiplied by our own heat capacities. For 19 oxide and nitride films the median was 0.8 too, but that range was 0.5 to 1.6, and it predicted the changes between one laboratory's films no better than assuming none. In–Zn and In–Ga–Zn oxides read 0.45 to 0.75, and no oxide of Hf or Zr could be checked. Other temperatures are nearly unchecked, and the cold values can be much lower still, as Si₃N₄'s was at 100 K.", "at_300_k_w_per_m_k": 0.987, "along_x_y_and_z_at_300_k_w_per_m_k": [0.865, 1.02, 1.08], "by_temperature_w_per_m_k": {"100 K": 0.457, "150 K": 0.662, "200 K": 0.807, "250 K": 0.911, "300 K": 0.987, "400 K": 1.09, "500 K": 1.15, "600 K": 1.18}}, "dielectric_response": {"method": "Perturbation theory in r²SCAN+rVV10 by our DFT code, on a shifted 2×2×2 mesh, with the ions' part from the harmonic modes at Γ. One soft mode can dominate that part in a cell.", "known_error": "These weren't themselves checked against measurements. In 356 oxide cells both constants were a median 2% above those of a method in VASP, whose static constant erred by about 25% against measured oxides. That one was 1.6 to 1.8 times too high for five of nine films with much La or Zr, and only 0.4 to 0.6 of the four highest measured constants, those of Nb₂O₅, SrTa₂O₆, LaLuO₃ and a bismuth borate.", "electronic_dielectric_constant": 3.18, "static_dielectric_constant": 9.88, "mean_born_charges_e": {"Al": 2.6, "Mg": 2.16, "N": -2.22, "O": -1.94, "Si": 3.15, "Y": 3.67}}, "run_times": ["r²SCAN+rVV10 relaxation, perturbation theory with a field and Allen–Feldman sums in our DFT code (98 atoms): 430 s on 16 vCPUs (AMD EPYC)."]}